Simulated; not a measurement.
{"formula": "La4N2Br", "space_group": "R-3m", "property": "relaxed structure and formation energy", "method": {"name": "r²SCAN+rVV10", "program": "dft", "known_error": "On layered crystals in our tests, it missed measured formation enthalpies by 0.08 eV per atom and volumes by 1.9% on average. Its competing phases and elements may have used any of our builds. Put on one zero, their energies agreed within 0.13 meV per atom in nine of ten, but about one magnetic run in fifty ended in another state."}, "notes": ["The hull is built from a list of measured and predicted phases of these elements, in the same method. Most of those were relaxed by a learned potential and then loosely by DFT, which in a few left the potential's cell as it was.", "The states at the Fermi level are averaged over about 0.1 eV.", "A label such as La1 counts that element's sites, in the structure's order.", "The formation energy is relative to double hcp La, N₂ molecules and solid Br₂.", "Our list of phases has no other structure of this formula, so none was compared.", "r²SCAN+rVV10 can give a metal moments that are too large, or that the real one lacks, and can choose the wrong order."], "values": {"formation_energy_eV_per_atom": -1.43, "energy_above_hull_meV_per_atom": 26, "cohesive_energy_eV_per_atom": 5.43, "band_gap_eV": 0.0, "states_at_fermi_level_per_eV_per_atom": 0.5, "unenhanced_sommerfeld_coefficient_mJ_per_K2_per_mol_of_atoms": 1.17, "density_g_per_cm3": 6.44, "volume_Å3_per_atom": 24.44, "magnetic_order": "antiferromagnetic", "kind_of_order_is_decided_in_this_method": true, "net_moment_μB_per_formula_unit": 0.0, "dimensions_of_bonding": 2, "is_polar": false, "nearest_neighbours_Å": {"La–N": 2.53, "La–Br": 3.23}, "neighbours": {"La1": "3 N at 2.61 Å and 9 La (3 at 3.51 and 6 at 3.76 Å)", "La2": "3 N at 2.53 Å, 3 Br at 3.23 Å and 9 La (3 at 3.51 and 6 at 3.76 Å) [LaN₃Br₃ octahedron, angles 71 to 96°]", "N": "6 La (3 at 2.53 and 3 at 2.61 Å)", "Br": "6 La at 3.23 Å"}, "lowest_mixture_of_other_formulas": [{"formula": "La2NBr", "space_group": "P6_3/mmc", "share_of_atoms": 0.571, "formation_energy_eV_per_atom": -1.738, "structure_is_from": "OQMD"}, {"formula": "La4N3", "space_group": "R-3m", "share_of_atoms": 0.333, "formation_energy_eV_per_atom": -1.388, "structure_is_from": "OQMD"}, {"formula": "La", "share_of_atoms": 0.095}], "energy_above_that_mixture_meV_per_atom": 26}, "structure": {"cell": {"a": 3.755, "c": 42.031}, "sites": [["La", "6c", 0, 0, 0.1226], ["La", "6c", 0, 0, 0.2764], ["N", "6c", 0, 0, 0.4215], ["Br", "3a", 0, 0, 0]], "relaxed_in": "r²SCAN+rVV10", "before_relaxation": {"source": "a calculated one from the Alexandria database", "space_group": "R-3m", "cell": {"a": 3.741, "c": 42.974}, "sites": [["La", "6c", 0, 0, 0.1209], ["La", "6c", 0, 0, 0.2769], ["N", "6c", 0, 0, 0.422], ["Br", "3a", 0, 0, 0]]}}, "notes_on_the_results": {"notes": ["DFT reaches this structure both by itself and after a learned potential has taken the relaxation's first steps. No distortion of lower symmetry was looked for, except any that an order of spins or orbitals brings, so the crystal may be unstable against one.", "Through its 3 N, La1 shares edges with 3 La, and corners with 9 La (La–N–La 92 to 177°). Through its 3 N and 3 Br, La2 shares edges with 12 La, and corners with 6 La (La–N/Br–La 177 to 180°).", "The strongest bonds, judged by their lengths, form layers, and the shortest contact between those is La–La at 4.29 Å."]}, "run_times": {"relaxation_and_ground_state": ["The learned potential PET-MAD, first guess at the structure, which DFT may not use (7 atoms): 10 s on 4 vCPUs (Intel Xeon).", "r²SCAN+rVV10 single point, 11 runs (7 atoms): from 10 s (200 k-points, light settings) to 85 s (200 k-points, spin-polarised, light settings) on 4 vCPUs (Intel Xeon), summing to 7.1 min.", "r²SCAN+rVV10 single point, 15 runs (spin-polarised): from 11 s (7 atoms, 512 k-points, light settings) to 1.7 min (28 atoms, 128 k-points, light settings) on 16 vCPUs (Intel Xeon), summing to 6.4 min.", "r²SCAN+rVV10 relaxation, 5 runs: from 9 s (7 atoms, 98 k-points, spin-polarised, 3 steps) to 33 s (14 atoms, 120 k-points, spin-polarised, 5 steps) on 16 vCPUs (Intel Xeon), summing to 85 s.", "r²SCAN+rVV10 single point with band energies (14 atoms, 264 k-points, bands at 218 k-points, spin-polarised): 1.8 min on 16 vCPUs (Intel Xeon).", "Together these used 3.0 vCPU-hours."]}}